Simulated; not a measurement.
{"step": "B2* → 2 B*", "face": "Ir(211)", "about": "Part of a survey of atoms and small clusters of C, B, Si and P, some with N or O, which a precursor or co-reactant might leave in the thermal atomic layer deposition of Ir on itself. The slab was cut from the crystal at rev-vdW-DF2's lattice (a = 3.859 Å), and is 8.5 Å thick, with its lowest 50% of atoms held. It has (111) terraces three atoms wide, between (100) steps. In rev-vdW-DF2's tests of this slab with Cl, CO and an adatom, a finer k-mesh than the energies' moved an energy of adsorption by up to 0.008 eV (0.4%), a wider cell (where the site was the same) by 0.009 eV (0.5%), and more held layers by 0.02 eV (1.2%), where the percentages are of those energies' mean size.", "method": "Plane-wave PAW DFT in our DFT code. rev-vdW-DF2 made the structures and vibrations, from starts that learned potentials proposed, and r²SCAN+rVV10, optB88-vdW and RPBE are single points on those structures. optB88-vdW is close kin to rev-vdW-DF2, so their agreement shows little, and RPBE has no dispersion, so it binds large fragments too weakly. A star marks what is adsorbed. Each fragment is alone in its cell on a clean face, where a film that grows is crowded and rough. Energies are electronic, with no zero-point energy unless they say so. The slab is Ir72, with its lowest 36 atoms held, in a cell of 1.09 nm² by 22.5 Å, with a dipole correction. Its k-mesh is 2×2 shifted for structures and 3×3 shifted for energies, which are extrapolated from a Gaussian smearing of 0.2 eV. Each energy had a search for lower electronic states. rev-vdW-DF2's also tested for a magnet, and the other methods have spin only where it found one. Wavenumbers are with the slab held still, so by the reduced mass the stretch of a bond to one of its atoms is too low, by up to about half where that atom is much the lighter. Reactants and products are each at their lowest found, and apart, from runs that aren't among those timed here. Atoms count as bonded within 1.22 times the sum of their covalent radii plus 0.1 Å, and hollows of different stacking aren't told apart.", "search": "The learned potential PET-MAD began 18 scans and 40 guesses with the bonds half made, and refined the lowest, which it also tried at 24 other places. Another learned potential climbed from 32 copies of the lowest tops. DFT tried 1 of the lowest paths, and a lower one may exist. Moves between sites and conformers are taken to be faster than the step. One calculator jumped between all these structures, which is the likely cause of any warning on its trajectory's energy.", "known_errors": ["Against 15 barriers of small molecules on Ru, Rh, Ir and NiAl, derived from measurements (three are those of functionals that match molecular beams, one of them RPBE), the mean absolute error was 0.41 eV (46% of the mean size) in rev-vdW-DF2, 0.50 (55%) in r²SCAN+rVV10, 0.35 (39%) in optB88-vdW and 0.16 (18%) in RPBE. On average rev-vdW-DF2 put the 7 from the gas 0.56 eV (77%) too low, the 5 splittings on the surface 0.29 eV (31%) too low and the 3 recombinations 0.28 eV (22%) too high. In rev-vdW-DF2, 29 differences between them of over 0.2 eV (0.87 on average) were 58% off, and 86% had the right sign. So rev-vdW-DF2 missed our pass mark (0.2 eV and 25%, with differences under 50% off and 85% right in sign). RPBE met it. Trends between faces are barely tested. No measured case had a halogen, a precursor or a large ligand, or was on Mo or a silicide.", "No measured case had B, Si, P, a bare cluster or a C–C scission, and the error in an energy of formation grows with each atom.", "A random 162 steps were searched again on PET-MAD alone, about three times as hard and from another seed. In rev-vdW-DF2 its top was over 0.1 eV lower (about 14% of a typical barrier) in 24, and that much higher in 11. Only 10 of the lower ones were converged saddles that lead to the products, and those were at most 0.5 eV lower.", "As a test of the program alone, VASP made r²SCAN+rVV10 single points on the same structures for 1099 steps of smaller fragments without spin. Its barriers differed from our DFT code's by a mean 0.004 eV (0.6% of their mean size), and by at most 0.03."], "outcome": "The top is a saddle that was converged on DFT's forces, with a negative curvature along its mode. DFT relaxations from its two sides gave the structures before and after it. Those could stop at 0.05 eV/Å, so either may be a shelf and no true minimum.", "top_above_the_reactants_eV": {"rev-vdW-DF2": 0.24, "r²SCAN+rVV10": 0.26, "optB88-vdW": 0.3, "RPBE": 0.23, "range": "0.07 eV, 27% of their mean size (0.06 eV without RPBE)"}, "reaction_energy_eV": {"rev-vdW-DF2": -1.21, "r²SCAN+rVV10": -1.43, "optB88-vdW": -1.07, "RPBE": -1.21, "range": "0.36 eV, 29% of their mean size (0.36 eV without RPBE)", "signs": "agree"}, "rates": {"about": "By transition-state theory, at kT/h over the highest in free energy of the top and the two sides, with no tunnelling, diffusion or count of equivalent paths. Where two fragments meet, a constant is per site, and is to be multiplied by both coverages. The adsorbate's atoms vibrate harmonically on a rigid slab, with imaginary modes and those under 50 cm⁻¹ raised to that, which understates the entropy of what is loosely bound.", "°C": [200, 300, 400], "forward": {"rev-vdW-DF2_zero_point_change_to_the_top_eV": -0.04, "rev-vdW-DF2_prefactor_over_the_top_at_300_°C_per_s": "4.1e+12", "log10_rate_constant_per_s": {"rev-vdW-DF2": [10.4, 10.8, 11.1], "r²SCAN+rVV10": [10.2, 10.7, 11.0], "optB88-vdW": [9.8, 10.3, 10.7], "RPBE": [10.6, 10.9, 11.2], "range": [0.8, 0.6, 0.5], "range_without_RPBE": [0.6, 0.5, 0.4]}}, "backward": {"rev-vdW-DF2_zero_point_change_to_the_top_eV": -0.04, "rev-vdW-DF2_prefactor_over_the_top_at_300_°C_per_s": "9.6e+12", "log10_rate_constant_per_s": {"rev-vdW-DF2": [-2.1, 0.6, 2.5], "r²SCAN+rVV10": [-4.7, -1.6, 0.6], "optB88-vdW": [-1.3, 1.3, 3.0], "RPBE": [-2.0, 0.7, 2.5], "range": [3.4, 2.9, 2.4], "range_without_RPBE": [3.4, 2.9, 2.4]}}}, "in_rev-vdW-DF2": {"apart": {"B2*": "B to 3 Ir; B to 4 Ir", "B*": "B to 4 Ir"}, "along_the_path": {"before": {"eV_against_the_top_on_the_structures_mesh": -0.01, "parting_B1–B2_Å": 1.88, "bonded": "B to 3 Ir; B to 4 Ir"}, "top": {"eV_against_the_top_on_the_structures_mesh": 0.0, "parting_B1–B2_Å": 2.1, "bonded": "B to 3 Ir; B to 4 Ir"}, "after": {"eV_against_the_top_on_the_structures_mesh": -0.05, "parting_B1–B2_Å": 2.56, "bonded": "B to 3 Ir; B to 4 Ir"}}, "at_the_top": {"bonds_to_the_slab_Å": {"B1–Ir(s)": [2.03, 2.07, 2.08], "B2–Ir(s)": [2.15, 2.15, 2.16, 2.18]}, "own_bonds_Å": {"B1–B2": 2.1}, "bader_charge_e": 0.5, "bader_charges_e": {"B1": 0.29, "B2": 0.21}, "work_function_eV": {"clean": 5.53, "with_it": 5.57}, "d_band_centre_of_the_bonded_atoms_when_clean_eV": -2.13, "largest_move_of_a_slab_atom_Å": 0.17, "wavenumbers_cm-1": "204 384 446 467 478 575", "structure_Å": "B1 0.00 0.00 0.30; B2 -2.03 -0.55 0.15; Ir(s) -0.61 -0.95 -1.43; Ir(s) -0.29 1.79 -0.61; Ir(s) 1.88 -0.08 -0.59; Ir(s) -2.73 0.86 -1.31; Ir(s) -2.06 -2.69 0.05; Ir(s) -4.17 -0.95 0.04"}}, "doubts": ["Some of these results are doubtful; see the notes after them."], "notes_on_the_results": {"doubts": ["On a rigid slab the saddle has no imaginary mode, so its lowest one is left out of the rates."]}, "run_times": ["a search for a fragment's poses with the learned potential PET-MAD (74 atoms): 212 s on 16 vCPUs (Intel Xeon).", "a search for a step's saddles with the learned potential PET-MAD (74 atoms): 562 s on 16 vCPUs (Intel Xeon).", "rev-vdW-DF2 search for a saddle and its ends in our DFT code, with the learned potential PET-MAD choosing the steps, 2 runs (74 atoms): 255 to 399 s each on 16 vCPUs (AMD EPYC, Intel Xeon).", "rev-vdW-DF2 relaxation of a slab in our DFT code (72 atoms): 37 s on 16 vCPUs (AMD EPYC).", "rev-vdW-DF2 single point on a slab in our DFT code, with a search for lower electronic states, 3 runs (72 to 74 atoms): 26 to 393 s each on 16 vCPUs (AMD EPYC).", "r²SCAN+rVV10 single point on a slab in our DFT code, with a search for lower electronic states, 2 runs (72 to 74 atoms): 142 to 165 s each on 16 vCPUs (AMD EPYC).", "optB88-vdW single point on a slab in our DFT code, with a search for lower electronic states, 2 runs (72 to 74 atoms): 40 to 116 s each on 16 vCPUs (AMD EPYC).", "RPBE single point on a slab in our DFT code, with a search for lower electronic states, 2 runs (72 to 74 atoms): 47 to 121 s each on 16 vCPUs (AMD EPYC, Intel Xeon).", "searches for saddles and their ends with a learned potential, and not DFT (74 atoms): 26 s on one shared H100.", "rev-vdW-DF2 force constants of an adsorbate by finite differences in our DFT code (74 atoms): 195 s on 16 vCPUs (AMD EPYC)."]}